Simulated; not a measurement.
{"series": "A surface atom hands back one end group and leaves with two (the surface: Ge(111), with one H on each top Ge atom; the site: 1; the atom's bonds to the solid: 1; the added atom: Si; the group that moves: F)", "what_changes": "the atom's end groups", "about": "These values are gathered from the members' own records, and the series may have further members that aren't given here. A pair of members is compared in the methods that have both. The methods disagree on it if two put it in opposite orders, each by more than any stated margin, and it's otherwise too close to tell if one is within that margin. Signs are counted likewise. A percentage is null where the mean size is within the margin. Agreement between methods doesn't show that they're right.", "quantities": [{"quantity": "the largest rise on the whole way from the reactants to the products, any desorption included, in eV", "methods_and_checks": ["Plane-wave PAW DFT on slabs in VASP 6.6.1, with no zero-point terms. A learned potential proposed the structures, r²SCAN+rVV10 converged them, and any other method is a single point on those. Against seven measured activation energies of eliminations from silanes, halodisilanes and germanes in the gas, r²SCAN+rVV10 with zero-point terms was off by 0.18 eV on average (8%), and missed our mark on the changes between like reactions (0.28 eV off, or about 100% of their mean size). On those molecules ωB97M-V (7%) and CCSD(T) (5%) met our marks. Taking SiF₂, SiCl₂, GeCl₂ or GeBr₂ out of a whole dimer on a perfect (100) terrace needed about twice the energy that their measured desorption temperatures imply (2.1 eV or 93% more, for an assumed prefactor of 10¹⁴ per second), which missed our mark, so a real face probably loses them by another route. These checks, and any counts of repeated searches, are from calculations in our DFT code, another code. The quickest 26 of 28 steps that were searched afresh in both codes had the same sort of outcome, though in one a search found only a part of the path. Their r²SCAN+rVV10 barriers and other energies differed by a mean 0.018 eV (under 2%), and by at most 0.05 eV but for two reaction energies (0.13 and 0.28 eV), whose searches probably found different products. The other 2 weren't compared. RPBE has no dispersion term, so can put a state that dispersion binds, as it does a large adsorbed molecule, far too high. The methods' agreement is therefore also counted without it. A value “on a cluster” is a hybrid's on the slab, corrected to the named method on a cluster that is cut from it, and so isn't independent of that hybrid's."], "members": [{"member": "F₃", "note": "Its own record lists a doubt.", "r²SCAN+rVV10": 3.11, "CCSD(T) on a cluster": 3.06, "HSE06-D3(BJ)": 3.11, "rev-vdW-DF2": 2.68, "RPBE": 2.36, "ωB97M-V on a cluster": 2.83}, {"member": "HF₂", "note": "Its own record lists a doubt.", "r²SCAN+rVV10": 3.69, "CCSD(T) on a cluster": 3.61, "HSE06-D3(BJ)": 3.69, "rev-vdW-DF2": 3.31, "RPBE": 2.92, "ωB97M-V on a cluster": 3.44}, {"member": "H₂F", "note": "Its own record lists a doubt.", "r²SCAN+rVV10": 3.84, "CCSD(T) on a cluster": 3.76, "HSE06-D3(BJ)": 3.88, "rev-vdW-DF2": 3.54, "RPBE": 3.17, "ωB97M-V on a cluster": 3.63}], "agreement": {"margin": 0.03, "all methods but CCSD(T) on a cluster and RPBE and ωB97M-V on a cluster": {"on_each_member's_sign": {"agree": 3, "disagree": 0}, "on_each_pair's_order": {"agree": 3, "disagree": 0}}, "all methods": {"on_each_member's_sign": {"agree": 3, "disagree": 0}, "on_each_pair's_order": {"agree": 3, "disagree": 0}}, "HSE06-D3(BJ) against r²SCAN+rVV10": {"on_each_member's_sign": {"agree": 3, "disagree": 0}, "on_each_pair's_order": {"agree": 3, "disagree": 0}, "mean_difference": 0.0133, "mean_absolute_difference_as_percent_of_the_mean_size": 0.4, "mean_absolute_difference_in_changes_between_members_as_percent_of_their_mean_size": 5.5}, "rev-vdW-DF2 against r²SCAN+rVV10": {"on_each_member's_sign": {"agree": 3, "disagree": 0}, "on_each_pair's_order": {"agree": 3, "disagree": 0}, "mean_difference": -0.37, "mean_absolute_difference_as_percent_of_the_mean_size": 10.4, "mean_absolute_difference_in_changes_between_members_as_percent_of_their_mean_size": 17.8}, "CCSD(T) on a cluster against r²SCAN+rVV10": {"on_each_member's_sign": {"agree": 3, "disagree": 0}, "on_each_pair's_order": {"agree": 3, "disagree": 0}, "mean_difference": -0.07, "mean_absolute_difference_as_percent_of_the_mean_size": 2.0, "mean_absolute_difference_in_changes_between_members_as_percent_of_their_mean_size": 4.1}, "RPBE against r²SCAN+rVV10": {"on_each_member's_sign": {"agree": 3, "disagree": 0}, "on_each_pair's_order": {"agree": 3, "disagree": 0}, "mean_difference": -0.73, "mean_absolute_difference_as_percent_of_the_mean_size": 20.6, "mean_absolute_difference_in_changes_between_members_as_percent_of_their_mean_size": 13.7}, "ωB97M-V on a cluster against r²SCAN+rVV10": {"on_each_member's_sign": {"agree": 3, "disagree": 0}, "on_each_pair's_order": {"agree": 3, "disagree": 0}, "mean_difference": -0.247, "mean_absolute_difference_as_percent_of_the_mean_size": 7.0, "mean_absolute_difference_in_changes_between_members_as_percent_of_their_mean_size": 9.6}}}, {"quantity": "the reaction energy, in eV", "methods_and_checks": ["Plane-wave PAW DFT on slabs in VASP 6.6.1, with no zero-point terms. A learned potential proposed the structures, r²SCAN+rVV10 converged them, and any other method is a single point on those. Against seven measured activation energies of eliminations from silanes, halodisilanes and germanes in the gas, r²SCAN+rVV10 with zero-point terms was off by 0.18 eV on average (8%), and missed our mark on the changes between like reactions (0.28 eV off, or about 100% of their mean size). On those molecules ωB97M-V (7%) and CCSD(T) (5%) met our marks. Taking SiF₂, SiCl₂, GeCl₂ or GeBr₂ out of a whole dimer on a perfect (100) terrace needed about twice the energy that their measured desorption temperatures imply (2.1 eV or 93% more, for an assumed prefactor of 10¹⁴ per second), which missed our mark, so a real face probably loses them by another route. These checks, and any counts of repeated searches, are from calculations in our DFT code, another code. The quickest 26 of 28 steps that were searched afresh in both codes had the same sort of outcome, though in one a search found only a part of the path. Their r²SCAN+rVV10 barriers and other energies differed by a mean 0.018 eV (under 2%), and by at most 0.05 eV but for two reaction energies (0.13 and 0.28 eV), whose searches probably found different products. The other 2 weren't compared. RPBE has no dispersion term, so can put a state that dispersion binds, as it does a large adsorbed molecule, far too high. The methods' agreement is therefore also counted without it. A value “on a cluster” is a hybrid's on the slab, corrected to the named method on a cluster that is cut from it, and so isn't independent of that hybrid's."], "members": [{"member": "F₃", "note": "Its own record lists a doubt.", "r²SCAN+rVV10": 3.11, "CCSD(T) on a cluster": 3.06, "HSE06-D3(BJ)": 3.11, "rev-vdW-DF2": 2.68, "RPBE": 2.29, "ωB97M-V on a cluster": 2.83}, {"member": "HF₂", "note": "Its own record lists a doubt.", "r²SCAN+rVV10": 3.69, "CCSD(T) on a cluster": 3.61, "HSE06-D3(BJ)": 3.69, "rev-vdW-DF2": 3.31, "RPBE": 2.92, "ωB97M-V on a cluster": 3.44}, {"member": "H₂F", "note": "Its own record lists a doubt.", "r²SCAN+rVV10": 3.84, "CCSD(T) on a cluster": 3.76, "HSE06-D3(BJ)": 3.88, "rev-vdW-DF2": 3.54, "RPBE": 3.17, "ωB97M-V on a cluster": 3.63}], "agreement": {"margin": 0.03, "all methods but CCSD(T) on a cluster and RPBE and ωB97M-V on a cluster": {"on_each_member's_sign": {"agree": 3, "disagree": 0}, "on_each_pair's_order": {"agree": 3, "disagree": 0}}, "all methods": {"on_each_member's_sign": {"agree": 3, "disagree": 0}, "on_each_pair's_order": {"agree": 3, "disagree": 0}}, "HSE06-D3(BJ) against r²SCAN+rVV10": {"on_each_member's_sign": {"agree": 3, "disagree": 0}, "on_each_pair's_order": {"agree": 3, "disagree": 0}, "mean_difference": 0.0133, "mean_absolute_difference_as_percent_of_the_mean_size": 0.4, "mean_absolute_difference_in_changes_between_members_as_percent_of_their_mean_size": 5.5}, "rev-vdW-DF2 against r²SCAN+rVV10": {"on_each_member's_sign": {"agree": 3, "disagree": 0}, "on_each_pair's_order": {"agree": 3, "disagree": 0}, "mean_difference": -0.37, "mean_absolute_difference_as_percent_of_the_mean_size": 10.4, "mean_absolute_difference_in_changes_between_members_as_percent_of_their_mean_size": 17.8}, "CCSD(T) on a cluster against r²SCAN+rVV10": {"on_each_member's_sign": {"agree": 3, "disagree": 0}, "on_each_pair's_order": {"agree": 3, "disagree": 0}, "mean_difference": -0.07, "mean_absolute_difference_as_percent_of_the_mean_size": 2.0, "mean_absolute_difference_in_changes_between_members_as_percent_of_their_mean_size": 4.1}, "RPBE against r²SCAN+rVV10": {"on_each_member's_sign": {"agree": 3, "disagree": 0}, "on_each_pair's_order": {"agree": 3, "disagree": 0}, "mean_difference": -0.753, "mean_absolute_difference_as_percent_of_the_mean_size": 21.2, "mean_absolute_difference_in_changes_between_members_as_percent_of_their_mean_size": 20.5}, "ωB97M-V on a cluster against r²SCAN+rVV10": {"on_each_member's_sign": {"agree": 3, "disagree": 0}, "on_each_pair's_order": {"agree": 3, "disagree": 0}, "mean_difference": -0.247, "mean_absolute_difference_as_percent_of_the_mean_size": 7.0, "mean_absolute_difference_in_changes_between_members_as_percent_of_their_mean_size": 9.6}}}]}